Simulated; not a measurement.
{"formula": "CsNa2HgF6", "space_group": "C2/m", "property": "relaxed structure and formation energy", "method": {"name": "r²SCAN", "program": "dft", "known_error": "On oxides and halides in our tests, it missed measured formation enthalpies by 0.07 eV per atom and volumes by 1% on average. Its competing phases and elements may have used any of our builds. Put on one zero, their energies agreed within 0.13 meV per atom in nine of ten, but about one magnetic run in fifty ended in another state."}, "notes": ["A learned potential took the relaxation's first steps, and DFT finished it. No distortion of lower symmetry was looked for, except any that an order of spins or orbitals brings, so the crystal may be unstable against one.", "The values with spin–orbit coupling rest on a further run, with no atom moved and the spins started along c. All the others leave it out.", "The hull is built from a list of measured and predicted phases of these elements, in the same method. Most of those were relaxed by a learned potential and then loosely by DFT, which in a few left the potential's cell as it was.", "A label such as F1 counts that element's sites, in the structure's order.", "The formation energy is relative to bcc Cs, bcc Na, solid Hg and F₂ molecules.", "Our list of phases has no other structure of this formula, so none was compared.", "Its gap is called direct or indirect in the zone of the magnetic cell, which is twice as large as the crystal's primitive cell and folds its bands.", "r²SCAN can choose the wrong magnetic order, or give one to a crystal that really has none."], "caution": "Some of these results are doubtful; see the notes after them.", "values": {"formation_energy_eV_per_atom": -2.278, "energy_above_hull_meV_per_atom": 67, "cohesive_energy_eV_per_atom": 3.13, "band_gap_eV": 0.56, "gap_is_direct": true, "least_direct_gap_eV": 0.56, "density_g_per_cm3": 5.15, "volume_Å3_per_atom": 15.9, "magnetic_order": "antiferromagnetic", "kind_of_order_is_decided_in_this_method": false, "net_moment_μB_per_formula_unit": 0.0, "formation_energy_with_spin_orbit_eV_per_atom": -2.283, "band_gap_with_spin_orbit_eV": 0.59, "dimensions_of_bonding": 3, "is_polar": false, "nearest_neighbours_Å": {"Hg–F": 2.09, "Na–F": 2.23, "Cs–F": 2.97}, "neighbours": {"Cs": "12 F at 2.97 to 3.36 Å [distorted CsF₁₂ icosahedron]", "Na": "6 F (2 at 2.23, 2 at 2.32 and 2 at 2.54 Å) [NaF₆ octahedron, uneven bonds, angles 74 to 106°]", "Hg": "6 F (4 at 2.09 and 2 at 2.41 Å)", "F1": "2 Na at 2.23 Å, 1 Hg at 2.41 Å and 2 Cs at 2.97 and 3.21 Å", "F2": "1 Hg at 2.09 Å, 2 Na at 2.32 and 2.54 Å and 2 Cs at 3.04 and 3.36 Å"}, "shortest_distances_of_other_pairs_Å": {"Cs–Na": 3.47, "Na–Hg": 3.47, "Cs–Hg": 3.71, "Na–Na": 3.71}, "lowest_mixture_of_other_formulas": [{"formula": "Cs3NaHg2F9", "space_group": "P-3m1", "share_of_atoms": 0.3, "formation_energy_eV_per_atom": -2.321, "structure_is_from": "Alexandria"}, {"formula": "NaF", "space_group": "Fm-3m", "share_of_atoms": 0.28, "formation_energy_eV_per_atom": -2.951, "structure_is_from": "the Materials Project"}, {"formula": "NaHgF4", "space_group": "I4/mcm", "share_of_atoms": 0.24, "formation_energy_eV_per_atom": -1.907, "structure_is_by_analogy": true}, {"formula": "Cs2HgF6", "space_group": "P6_3mc", "share_of_atoms": 0.18, "formation_energy_eV_per_atom": -2.024, "structure_is_by_analogy": true}], "energy_above_that_mixture_meV_per_atom": 67}, "structure": {"cell": {"a": 7.42, "b": 8.481, "c": 5.288, "beta": 107.12}, "sites": [["Cs", "2a", 0, 0, 0], ["Na", "4f", 0.25, 0.25, 0.5], ["Hg", "2b", 0, 0.5, 0], ["F", "4i", 0.2249, 0, 0.6187], ["F", "8j", 0.0804, 0.318, 0.7887]], "relaxed_in": "r²SCAN", "before_relaxation": {"source": "a calculated one from the Alexandria database", "space_group": "C2/m", "cell": {"a": 7.548, "b": 8.627, "c": 5.443, "beta": 107.11}, "sites": [["Cs", "2a", 0, 0, 0], ["Na", "4f", 0.25, 0.25, 0.5], ["Hg", "2b", 0, 0.5, 0], ["F", "4i", 0.2262, 0, 0.6303], ["F", "8j", 0.0782, 0.3147, 0.7859]]}}, "notes_on_the_results": {"notes": ["Through its 6 F, Na shares edges with 2 Na and 2 Hg, and corners with 2 Na (Na–F–Na 143°) and 2 Hg. Through its 6 F, Hg shares edges with 4 Na, and corners with 4 Na. That count leaves out Cs.", "The magnetic order is undecided, since the lowest states are too close to rank with confidence.", "The gap depends on the order: in r²SCAN and on the same k-points, another state, with a net moment of 1.0 μB per formula unit, has a gap that is 0.11 eV narrower.", "At its size, the gap in r²SCAN is typically 20 to 40% too narrow, by our tests, and can be under half the real one."]}, "run_times": {"relaxation_and_ground_state": ["The learned potential PET-MAD, first guess at the structure, which DFT may not use (10 atoms): 11 s on 4 vCPUs (AMD EPYC).", "r²SCAN single point, 7 runs (10 atoms): from 15 s (60 k-points, spin-polarised) to 33 s (144 k-points, spin-polarised, light settings) on 4 vCPUs (Intel Xeon), summing to 2.2 min.", "r²SCAN single point, 7 runs (spin-polarised): from 11 s to 21 s (both of those: 20 atoms, 72 k-points, light settings) on 16 vCPUs (Intel Xeon), summing to 1.7 min.", "r²SCAN relaxation (10 atoms, 147 k-points, spin-polarised, 6 steps): 15 s on 16 vCPUs (Intel Xeon).", "r²SCAN single point with band energies, 3 runs (20 atoms, spin-polarised): from 12 s (45 k-points, bands at 11 k-points) to 40 s (144 k-points, bands at 114 k-points) on 16 vCPUs (Intel Xeon), summing to 76 s.", "r²SCAN+SOC single point with band energies (20 atoms, 45 k-points, bands at 11 k-points): 62 s on 16 vCPUs (Intel Xeon).", "Together these used 78 vCPU-minutes."]}}